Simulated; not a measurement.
{"formula": "Rb3InNp2S6", "space_group": "C2/m", "property": "relaxed structure and formation energy", "method": {"name": "r²SCAN+rVV10", "program": "dft", "known_error": "On compounds of Pa to Cm in our tests, with or without rVV10, it missed over 50 measured formation enthalpies by 0.07 to 0.08 eV per atom and 147 volumes by 2.2% on average."}, "notes": ["A learned potential took the relaxation's first steps, and DFT finished it. No distortion of lower symmetry was looked for, except any that an order of spins or orbitals brings, so the crystal may be unstable against one.", "The values with spin–orbit coupling rest on a further run, with no atom moved and the spins started along c. All the others leave it out. With Pa to Cm we haven't tested the coupling's effect on the formation energy against measurement, and it can differ much between functionals and between programs.", "The hull is built from a list of measured and predicted phases of these elements, in the same method. Most of those were relaxed by a learned potential and then loosely by DFT, which in a few left the potential's cell as it was.", "In our tests the cohesive energies of Th to Cm missed by up to 1 eV per atom.", "A label such as Rb1 counts that element's sites, in the structure's order.", "The formation energy is relative to bcc Rb, fcc In, α-Np and orthorhombic S₈.", "Our list of phases has no other structure of this formula, so none was compared.", "A partly filled 5f shell has several states in r²SCAN, and a calculation can end in one that is up to 0.1 eV per atom above the lowest, with another gap and another ranking of the magnetic orders.", "The moments on neptunium are the spins alone, without the orbital moment, which opposes the spin and is usually as large or larger. The real moments on neptunium, and their order, may be quite different, or they may vanish.", "Neptunium has no stable isotope, so this crystal is radioactive.", "Its two gaps alone don't show whether spin–orbit coupling has inverted the bands.", "With spin–orbit coupling a gap in r²SCAN+rVV10 is usually too narrow, unless the bands are inverted, so it needn't be nearer the real one than the gap without.", "r²SCAN+rVV10 can choose the wrong magnetic order, or give one to a crystal that really has none."], "caution": "Some of these results are doubtful; see the notes after them.", "structure": {"cell": {"a": 7.114, "b": 12.322, "c": 7.938, "beta": 107.42}, "sites": [["Rb", "2a", 0, 0, 0], ["Rb", "4g", 0, 0.3319, 0], ["In", "2d", 0, 0.5, 0.5], ["Np", "4h", 0, 0.1665, 0.5], ["S", "4i", 0.2442, 0, 0.6938], ["S", "8j", 0.2755, 0.1601, 0.3071]], "relaxed_in": "r²SCAN+rVV10", "before_relaxation": {"source": "a calculated one from the Alexandria database", "space_group": "C2/m", "cell": {"a": 7.334, "b": 12.642, "c": 7.93, "beta": 107.78}, "sites": [["Rb", "2a", 0, 0, 0], ["Rb", "4g", 0, 0.346, 0], ["In", "2d", 0, 0.5, 0.5], ["Np", "4h", 0, 0.1678, 0.5], ["S", "4i", 0.1943, 0, 0.6875], ["S", "8j", 0.2491, 0.1855, 0.3068]]}}, "values": {"formation_energy_eV_per_atom": -1.624, "energy_above_hull_meV_per_atom": 50, "cohesive_energy_eV_per_atom": 4.41, "band_gap_eV": 0.26, "gap_is_direct": false, "least_direct_gap_eV": 0.43, "density_g_per_cm3": 5.19, "volume_Å3_per_atom": 27.67, "magnetic_order": "ferromagnetic", "kind_of_order_is_decided_in_this_method": false, "net_moment_μB_per_formula_unit": 8.0, "formation_energy_with_spin_orbit_eV_per_atom": -1.591, "band_gap_with_spin_orbit_eV": 0.06, "dimensions_of_bonding": 3, "is_polar": false, "nearest_neighbours_Å": {"In–S": 2.71, "Np–S": 2.83, "Rb–S": 3.29}, "neighbours": {"Rb1": "6 S (4 at 3.29 and 2 at 3.38 Å) [RbS₆ octahedron, angles 74 to 106°]", "Rb2": "6 S (2 at 3.29, 2 at 3.30 and 2 at 3.38 Å) [RbS₆ octahedron, angles 74 to 104°]", "In": "6 S at 2.71 Å [InS₆ octahedron, angles 86 to 94°]", "Np": "6 S at 2.83 Å [NpS₆ octahedron, angles 82 to 96°]", "S1": "1 In at 2.71 Å, 2 Np at 2.83 Å and 3 Rb (2 at 3.30 and 1 at 3.38 Å)", "S2": "1 In at 2.71 Å, 2 Np at 2.83 Å and 3 Rb (2 at 3.29 and 1 at 3.38 Å)"}, "lowest_mixture_of_other_formulas": [{"formula": "RbNpS2", "space_group": "R-3m", "share_of_atoms": 0.667, "formation_energy_eV_per_atom": -1.922, "structure_is_from": "Alexandria"}, {"formula": "RbInS2", "space_group": "C2/c", "share_of_atoms": 0.333, "formation_energy_eV_per_atom": -1.177, "structure_is_from": "the Materials Project"}], "energy_above_that_mixture_meV_per_atom": 50}, "notes_on_the_results": {"notes": ["Through its 6 S, In shares edges with 6 Np. Through its 6 S, Np shares edges with 3 In and 3 Np. That count leaves out Rb.", "The magnetic order is undecided, since the lowest states are too close to rank with confidence.", "The band gap is indirect, from Γ to a point near k = (0.66, 0, −0.54). Both edges of the gap belong to the majority spin. The least direct gap within one spin lies at Γ. r²SCAN puts the filled 5f levels of neptunium too high and the empty ones too low, so the real gap may be much wider than r²SCAN's. Here k is in the reciprocal axes of the conventional cell.", "A run with spin–orbit coupling can settle in several states, so it was started both afresh and from the saved density of a run without the coupling. The start from the density gives the values with the coupling, since it ended 145 meV per Np atom below the fresh start, which had no gap, or one under 0.05 eV. These starts can't rule out a still lower state. Each run that read the density was on the DFT code, and its time includes a repeat of the run that saved it."]}, "run_times": {"relaxation_and_ground_state": ["The learned potential PET-OMat, first guess at the structure, which DFT may not use (12 atoms): 9 s on 4 vCPUs (Intel Xeon).", "r²SCAN+rVV10 single point (12 atoms, 30 k-points, spin-polarised): 2.4 min on 4 vCPUs (Intel Xeon).", "r²SCAN+rVV10 single point, 18 runs (spin-polarised): from 9 s (12 atoms, 4×4×4 k-mesh, light settings) to 4.0 min (48 atoms, 16 k-points, light settings) on 16 vCPUs, summing to 26 min.", "r²SCAN+rVV10 single point (48 atoms, 48 k-points, spin-polarised): 79 min on 32 vCPUs (Intel Xeon).", "r²SCAN+rVV10 relaxation (12 atoms, 5×5×5 k-mesh, spin-polarised, 12 steps): 7.8 min on 16 vCPUs (Intel Xeon).", "r²SCAN+rVV10 relaxation, 2 runs (spin-polarised): 39 min (24 atoms, 32 k-points, 6 steps) and 69 min (48 atoms, 16 k-points, 4 steps) on 32 vCPUs (Intel Xeon).", "r²SCAN+rVV10 relaxation, with its SCF unconverged, 2 runs (spin-polarised): 6.8 min (24 atoms, 32 k-points, 2 steps) and 15 min (48 atoms, 16 k-points) on 16 vCPUs (Intel Xeon).", "r²SCAN+rVV10 single point, with its SCF unconverged (48 atoms, 48 k-points, spin-polarised): 32 min on 16 vCPUs (Intel Xeon).", "r²SCAN+rVV10 single point with band energies, 3 runs (12 atoms, spin-polarised): from 20 s (36 k-points, bands at 16 k-points) to 55 s (192 k-points, bands at 136 k-points) on 16 vCPUs, summing to 1.7 min.", "r²SCAN+rVV10+SOC single point with band energies, 3 runs (12 atoms, 36 k-points): from 3.9 min (bands at 16 k-points) to 19 min (with a search for the band edges over many further k-points) on 16 vCPUs (Intel Xeon), summing to 30 min.", "Together these used 132 vCPU-hours."]}}